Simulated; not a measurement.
{"formula": "CaAlB3O7", "space_group": "Cmme", "property": "surface energy and band edges", "of": {"face": "(1 1 0)", "termination": "half a plane of BO, with O at 0.20 Å beneath it as cut"}, "method": {"name": "r²SCAN on a slab, with HSE06 for the band edges that are marked so", "program": "dft", "known_error": "In our tests on ten faces, ionisation energies were on average 0.4 eV off in HSE06 and 0.8 in r²SCAN, and up to 1.1 and 1.7 too low (MgO), and seven faces' affinities 0.3 and 0.4 eV off on average, and up to 0.9 and 1.2; the surface energy is untested."}, "notes": ["The band edges are the crystal's own, and leave out the face's states in the gap.", "The cut leaves half of one plane on each side, and a face that ends in a whole plane can have very different values.", "The cut breaks 16.2 Ca–O (2.45 to 2.62 Å) and 9.7 B–O (1.44 to 1.47 Å) bonds per nm², for the two new faces together.", "The slab is bare and stoichiometric. A learned potential (PET-OMat) chose its cut and starting positions, from which r²SCAN relaxed it, with its middle held. A reconstruction may have been missed.", "The remaining notes are on the crystal's structure and ground state.", "The gap in r²SCAN is typically 20 to 30% too narrow, by our tests."], "caution": "Some of these results are doubtful; see the notes after them.", "values": {"surface_energy_J_per_m2": 1.4, "ionisation_energy_eV": 8.28, "electron_affinity_eV": 2.35, "ionisation_energy_hse06_eV": 9.11, "electron_affinity_hse06_eV": 1.85, "gap_at_face_eV": 5.08, "filled_surface_states_above_valence_top_eV": 0.86, "tensile_surface_stress_averaged_over_directions_N_per_m": 0.1, "outer_atoms_move_out_from_slab_middle_A": {"O": -0.93, "B": -0.1}}, "structure": {"cell": {"a": 7.958, "b": 11.718, "c": 4.368}, "sites": [["Ca", "4e", 0.25, 0.25, 0], ["Al", "4c", 0, 0, 0], ["B", "4b", 0.25, 0, 0.5], ["B", "8m", 0, 0.1367, 0.4578], ["O", "4g", 0, 0.25, 0.329], ["O", "8m", 0, 0.1313, 0.7762], ["O", "16o", 0.1465, 0.073, 0.3]], "relaxed_in": "r²SCAN", "starting_structure": "a measured one from the Crystallography Open Database", "slab": {"atoms": 144, "thickness_A": 19.8, "surface_cell": {"a": 7.08, "b": 8.74, "gamma": 90.0}}}, "ground_state": {"method": "r²SCAN", "program": "dft", "energy_above_hull_meV_per_atom": 0, "magnetic_order": "none"}, "notes_on_the_results": {"notes": ["Relaxing moves O atoms by up to 1.4 Å, so the values are of a face that has rearranged, and may no longer end as it was cut."]}, "run_times": {"this_property": ["The learned potential PET-OMat, first guess at the structure, which DFT may not use (24 atoms): 14 s on 4 vCPUs (AMD EPYC).", "The learned potential PET-OMat, screening and relaxations of candidate slabs, 3 runs (at most 128 atoms): from 2.0 min (1 face) to 13 min (13 faces) on 16 vCPUs (AMD EPYC), summing to 20 min.", "r²SCAN single point, 9 runs (cell with vacuum): from 14 s (96 atoms, 4 k-points) to 68 s (144 atoms, 9 k-points) on 16 vCPUs (AMD EPYC), summing to 5.5 min.", "r²SCAN single point, 5 runs: from 11 s (24 atoms, 81 k-points) to 34 s (48 atoms, 15 k-points, cell with vacuum) on 4 vCPUs (AMD EPYC), summing to 1.7 min.", "r²SCAN relaxation in a fixed cell, 6 runs (cell with vacuum): from 18 s (48 atoms, 12 k-points, 5 steps) to 80 s (144 atoms, 6 k-points, 6 steps) on 16 vCPUs (AMD EPYC), summing to 3.9 min.", "r²SCAN single point with band energies, 3 runs (cell with vacuum): from 62 s (72 atoms, 15 k-points, bands at 26 k-points) to 3.8 min (144 atoms, 9 k-points, bands at 16 k-points) on 16 vCPUs (AMD EPYC), summing to 7.4 min.", "r²SCAN single point with band energies (24 atoms, 45 k-points, bands at 1 k-point): 7 s on 4 vCPUs (AMD EPYC).", "HSE06 single point with band energies (24 atoms, 45 k-points, bands at 2 k-points): 27 s on 16 vCPUs (AMD EPYC).", "HSE06 single point, 3 runs (cell with vacuum): from 4.2 min (48 atoms, 6 k-points) to 57 min (96 atoms, 4 k-points) on 16 vCPUs (AMD EPYC), summing to 76 min.", "Together these used 30 vCPU-hours.", "These runs were for 3 cuts of its faces together."]}}